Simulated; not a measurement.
{"formula": "Eu2O(OH)2", "space_group": "P-3m1", "property": "relaxed structure and formation energy", "method": {"name": "r²SCAN+rVV10", "program": "dft", "known_error": "On layered crystals in our tests, it missed measured formation enthalpies by 0.08 eV per atom and volumes by 1.9% on average. Its competing phases and elements may have used any of our builds. Put on one zero, their energies agreed within 0.13 meV per atom in nine of ten, but about one magnetic run in fifty ended in another state."}, "notes": ["A learned potential took the relaxation's first steps, and DFT finished it. No distortion of lower symmetry was looked for, except any that an order of spins or orbitals brings, so the crystal may be unstable against one.", "The hull is built from a list of measured and predicted phases of these elements, in the same method. Most of those were relaxed by a learned potential and then loosely by DFT, which in a few left the potential's cell as it was.", "The formation energy leaves out zero-point energy, which matters with so much hydrogen.", "A label such as O1 counts that element's sites, in the structure's order.", "Our list of phases has no other structure of this formula, so none was compared.", "r²SCAN can make the volume of a compound of divalent Eu 5% too small.", "Going by its formulas, the lowest mixture of competing phases holds more trivalent Eu than the crystal does. r²SCAN binds that ion too weakly, and so puts the crystal too low against that mixture, by up to about 130 meV per atom."], "caution": "Some of these results are doubtful; see the notes after them.", "structure": {"cell": {"a": 3.652, "c": 8.146}, "sites": [["Eu", "2d", "1/3", "2/3", 0.1744], ["O", "1a", 0, 0, 0], ["O", "2d", "1/3", "2/3", 0.6676], ["H", "2d", "1/3", "2/3", 0.5492]], "relaxed_in": "r²SCAN+rVV10", "before_relaxation": {"source": "a calculated one, made by putting other elements into a structure from the Materials Project or the Crystallography Open Database and relaxing it with the learned potential PET-OMat", "space_group": "P-3m1", "cell": {"a": 3.758, "c": 9.651}, "sites": [["Eu", "2d", "1/3", "2/3", 0.15], ["O", "1a", 0, 0, 0], ["O", "2d", "1/3", "2/3", 0.7324], ["H", "2d", "1/3", "2/3", 0.6311]]}}, "values": {"formation_energy_eV_per_atom": -2.239, "energy_above_hull_meV_per_atom": 98, "cohesive_energy_eV_per_atom": 4.81, "band_gap_eV": 0.0, "states_at_fermi_level_per_eV_per_atom": 0.17, "unenhanced_sommerfeld_coefficient_mJ_per_K2_per_mol_of_atoms": 0.39, "density_g_per_cm3": 6.25, "volume_Å3_per_atom": 13.44, "magnetic_order": "ferromagnetic", "kind_of_order_is_decided_in_this_method": false, "net_moment_μB_per_formula_unit": 14.0, "dimensions_of_bonding": 2, "is_polar": false, "nearest_neighbours_Å": {"O–H": 0.96, "Eu–O": 2.47}, "neighbours": {"Eu": "6 O (3 at 2.47 and 3 at 2.54 Å) [EuO₆ octahedron, angles 86 to 95°]", "O1": "6 Eu at 2.54 Å", "O2": "1 H at 0.96 Å and 3 Eu at 2.47 Å", "H": "1 O at 0.96 Å, facing 3 O at 2.75 Å (O–H···O 130°, beyond van der Waals contact)"}, "shortest_distances_of_other_pairs_Å": {"Eu–Eu": 3.54}, "lowest_mixture_of_other_formulas": [{"formula": "Eu3O4", "space_group": "Pnma", "share_of_atoms": 0.5, "formation_energy_eV_per_atom": -3.264, "structure_is_from": "the Materials Project"}, {"formula": "EuO(OH)", "space_group": "P2_1/m", "share_of_atoms": 0.286, "formation_energy_eV_per_atom": -2.465, "structure_is_by_analogy": true}, {"formula": "H2", "space_group": "I4/mmm", "share_of_atoms": 0.214, "formation_energy_eV_per_atom": -0.004, "structure_is_from": "the Materials Project"}], "energy_above_that_mixture_meV_per_atom": 98}, "notes_on_the_results": {"notes": ["The states at the Fermi level are averaged over about 0.1 eV. Its bands overlap so little that this average may be what gives it most of them, so they and the Sommerfeld coefficient are only rough.", "The crystal's relaxation moved far from the starting structure.", "Through its 6 O, Eu shares edges with 9 Eu, and corners with 3 Eu (Eu–O–Eu 180°).", "The strongest bonds, judged by their lengths, form layers, and the shortest contact between those is H–H at 2.26 Å. Between atoms other than H it is O–O at 3.45 Å.", "The formation energy is relative to distorted bcc Eu (antiferromagnetic in r²SCAN+rVV10), O₂ molecules and H₂ molecules.", "The magnetic order is undecided, since the lowest states are too close to rank with confidence.", "It has no gap, as the valence and conduction bands overlap, by at least 0.09 eV. r²SCAN puts europium's filled 4f states too high, which often closes a gap, and then makes its magnetic order unreliable. In that functional the crystal's electrons nearly fill whole bands, so the real one may well be a semiconductor.", "r²SCAN+rVV10 can choose the wrong magnetic order in a metal."]}, "run_times": {"relaxation_and_ground_state": ["r²SCAN+rVV10 single point, 7 runs (7 atoms, spin-polarised): from 13 s (72 k-points) to 32 s (432 k-points, light settings) on 4 vCPUs (Intel Xeon), summing to 2.9 min.", "r²SCAN+rVV10 single point, 11 runs (spin-polarised, light settings): from 7 s (14 atoms, 288 k-points) to 20 s (28 atoms, 144 k-points) on 16 vCPUs, summing to 2.4 min.", "r²SCAN+rVV10 relaxation, 5 runs (spin-polarised): from 10 s (7 atoms, 500 k-points, 6 steps) to 43 s (7 atoms, 400 k-points, 16 steps) on 16 vCPUs, summing to 89 s.", "r²SCAN+rVV10 single point with band energies, 5 runs (7 atoms, 1,152 k-points, spin-polarised): from 7 s (bands at 5 k-points) to 19 s (bands at 423 k-points) on 16 vCPUs, summing to 59 s.", "Together these used 90 vCPU-minutes."]}}